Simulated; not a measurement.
{"formula": "K3Np2O5F2", "space_group": "Cmcm", "property": "Bader charges", "method": {"name": "r²SCAN+U (U = 1 eV on Np), with Bader's analysis of the density", "program": "our DFT code", "known_error": "In our tests on over 100 crystals, our DFT code's and VASP's mean charges of an element differed by 0.01 e in the median, and by about 0.3 e at most, in perchlorates, where our DFT code's match a calculation with all the electrons."}, "notes": ["Sites are numbered by element in the order of the structure's list, and are given only where an element's atoms differ by 0.05 e or more.", "A Bader charge is not an oxidation state: in a salt it's usually smaller, and in an alloy it also counts how the atoms share the space.", "Our own script averages the atoms' charges, and gives any maximum of the density on a bond between two like atoms of a non-metal or metalloid to those atoms.", "The values leave out spin–orbit coupling.", "The remaining notes are on the crystal's structure and ground state.", "The ground state's moments on neptunium are the spins alone, without the orbital moments that spin–orbit coupling brings. The real moments on neptunium, and their order, may be quite different, or they may vanish.", "With spin–orbit coupling a gap in r²SCAN+U is usually too narrow, so it needn't be nearer the real one than the gap without.", "r²SCAN+U can choose the wrong magnetic order, or give one to a crystal that really has none.", "With a U, an order of the f orbitals can distort a crystal far more than it really does."], "values": {"mean_charges_e": {"K": 0.87, "Np": 2.63, "O": -1.24, "F": -0.83}, "charges_of_unlike_sites_e": {"Np1": 2.71, "Np2": 2.54, "O1": -1.28, "O2": -1.23}, "mean_basin_volumes_Å3": {"K": 19.8, "Np": 15.8, "O": 15.8, "F": 18.7}}, "structure": {"cell": {"a": 6.073, "b": 22.672, "c": 6.106}, "sites": [["K", "4c", 0, 0.0626, 0.25], ["K", "4c", 0, 0.2504, 0.25], ["K", "4c", 0, 0.4369, 0.25], ["Np", "4c", 0, 0.6539, 0.25], ["Np", "4c", 0, 0.845, 0.25], ["O", "4c", 0, 0.7503, 0.25], ["O", "16h", 0.2411, 0.3506, 0.507], ["F", "4c", 0, 0.5505, 0.25], ["F", "4c", 0, 0.9478, 0.25]], "relaxed_in": "r²SCAN+U (U = 1 eV on Np)", "starting_structure": "a calculated one from the Alexandria database"}, "ground_state": {"method": "r²SCAN+U", "program": "our DFT code", "energy_above_hull_meV_per_atom": 70, "magnetic_order": "ferrimagnetic"}, "notes_on_the_results": {"notes": ["The remaining notes are on the crystal's structure and ground state.", "The crystal's relaxation began in space group I4/mmm with 12 atoms in the primitive cell, and didn't keep that symmetry."]}, "run_times": {"this_property": ["Our DFT code, r²SCAN+U single point with Bader charges (24 atoms, 100 k-points, spin-polarised): 2.2 min on 16 vCPUs (Intel Xeon)."]}}